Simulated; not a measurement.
{"formula": "Pd6Au3Sb", "space_group": "P2_1/m", "property": "relaxed structure and formation energy", "method": {"name": "r²SCAN", "program": "dft", "known_error": "On alloys and other crystals with few anions or none in our tests, it missed measured formation enthalpies by 0.05 eV per atom and volumes by 1.5% on average. Its competing phases and elements may have used any of our builds. Put on one zero, their energies agreed within 0.13 meV per atom in nine of ten, but about one magnetic run in fifty ended in another state."}, "notes": ["A learned potential took the relaxation's first steps, and DFT finished it. No distortion of lower symmetry was looked for, except any that an order of spins or orbitals brings, so the crystal may be unstable against one.", "The values with spin–orbit coupling rest on a further run, with no atom moved. All the others leave it out.", "The hull is built from a list of measured and predicted phases of these elements, in the same method. Most of those were relaxed by a learned potential and then loosely by DFT, which in a few left the potential's cell as it was.", "In our tests the cohesive energies of 22 transition metals missed by 0.4 eV per atom on average, and a compound carries its elements' errors in proportion.", "The states at the Fermi level are averaged over about 0.1 eV.", "A label such as Pd1 counts that element's sites, in the structure's order.", "The formation energy is relative to fcc Pd (ferromagnetic in r²SCAN, unlike the real metal; the moments lower that metal by about 10 meV per Pd atom), fcc Au and rhombohedral Sb.", "Our list of phases has no other structure of this formula, so none was compared."], "structure": {"cell": {"a": 8.744, "b": 4.1, "c": 9.141, "beta": 94.85}, "sites": [["Pd", "2e", 0.0446, 0.25, 0.4012], ["Pd", "2e", 0.2596, 0.25, 0.0025], ["Pd", "2e", 0.3376, 0.25, 0.3099], ["Pd", "2e", 0.453, 0.25, 0.5975], ["Pd", "2e", 0.6268, 0.25, 0.1791], ["Pd", "2e", 0.863, 0.25, 0.7965], ["Au", "2e", 0.1602, 0.25, 0.7014], ["Au", "2e", 0.75, 0.25, 0.4958], ["Au", "2e", 0.945, 0.25, 0.1], ["Sb", "2e", 0.5796, 0.25, 0.8655]], "relaxed_in": "r²SCAN", "before_relaxation": {"source": "a calculated one from the Alexandria database", "space_group": "P2_1/m", "cell": {"a": 8.776, "b": 4.155, "c": 9.226, "beta": 94.73}, "sites": [["Pd", "2e", 0.0457, 0.25, 0.4007], ["Pd", "2e", 0.2635, 0.25, 0.0018], ["Pd", "2e", 0.339, 0.25, 0.309], ["Pd", "2e", 0.4525, 0.25, 0.5973], ["Pd", "2e", 0.6291, 0.25, 0.1819], ["Pd", "2e", 0.8603, 0.25, 0.7976], ["Au", "2e", 0.1584, 0.25, 0.7013], ["Au", "2e", 0.7501, 0.25, 0.4967], ["Au", "2e", 0.9462, 0.25, 0.0995], ["Sb", "2e", 0.5753, 0.25, 0.8666]]}}, "values": {"formation_energy_eV_per_atom": -0.227, "energy_above_hull_meV_per_atom": 14, "cohesive_energy_eV_per_atom": 3.97, "band_gap_eV": 0.0, "states_at_fermi_level_per_eV_per_atom": 0.34, "unenhanced_sommerfeld_coefficient_mJ_per_K2_per_mol_of_atoms": 0.81, "density_g_per_cm3": 13.74, "volume_Å3_per_atom": 16.33, "magnetic_order": "none", "formation_energy_with_spin_orbit_eV_per_atom": -0.226, "band_gap_with_spin_orbit_eV": 0.0, "states_at_fermi_level_with_spin_orbit_per_eV_per_atom": 0.36, "dimensions_of_bonding": 3, "is_polar": false, "nearest_neighbours_Å": {"Pd–Sb": 2.6, "Pd–Pd": 2.74, "Pd–Au": 2.77}, "neighbours": {"Pd1": "5 Pd (1 at 2.76, 2 at 2.88 and 2 at 2.89 Å) and 7 Au at 2.79 to 2.84 Å [cuboctahedron]", "Pd2": "3 Sb (2 at 2.71 and 1 at 3.16 Å), 4 Au (1 at 2.82, 2 at 2.83 and 1 at 2.96 Å) and 5 Pd (1 at 2.83, 2 at 2.87 and 2 at 3.01 Å)", "Pd3": "8 Pd at 2.74 to 2.89 Å, 2 Sb at 2.74 Å and 2 Au at 2.86 Å [cuboctahedron]", "Pd4": "1 Sb at 2.60 Å, 7 Pd at 2.74 to 3.02 Å and 4 Au (3 at 2.80 and 1 at 2.83 Å) [cuboctahedron]", "Pd5": "3 Sb (2 at 2.74 and 1 at 2.86 Å), 5 Pd (2 at 2.87, 1 at 2.89 and 2 at 3.02 Å) and 4 Au (2 at 2.92, 1 at 2.93 and 1 at 3.00 Å) [cuboctahedron]", "Pd6": "1 Sb at 2.61 Å, 5 Au (2 at 2.77, 2 at 2.81 and 1 at 2.84 Å) and 6 Pd (2 at 2.82, 2 at 2.89 and 2 at 3.01 Å) [cuboctahedron]", "Au1 and Au3": "8 Pd at 2.77 to 2.96 Å and 4 Au at 2.88 to 2.96 Å [cuboctahedron]", "Au2": "10 Pd at 2.79 to 3.00 Å and 2 Au at 2.88 Å [cuboctahedron]", "Sb": "10 Pd at 2.60 to 3.16 Å"}, "shortest_distances_of_other_pairs_Å": {"Sb–Sb": 3.57, "Au–Sb": 3.69}, "lowest_mixture_of_other_formulas": [{"formula": "Pd5Au2Sb", "space_group": "I4/mmm", "share_of_atoms": 0.8, "formation_energy_eV_per_atom": -0.273, "structure_is_from": "Alexandria"}, {"formula": "PdAu", "space_group": "I4_1/amd", "share_of_atoms": 0.2, "formation_energy_eV_per_atom": -0.111, "structure_is_from": "our own calculations"}], "energy_above_that_mixture_meV_per_atom": 14}, "notes_on_the_results": {"notes": ["The relaxed crystal is itself among the listed phases, one from Alexandria.", "No lower state came from starting with parallel spins."]}, "run_times": {"relaxation_and_ground_state": ["The learned potential PET-MAD, first guess at the structure, which DFT may not use (20 atoms): 13 s on 4 vCPUs (Intel Xeon).", "r²SCAN single point (20 atoms, 36 k-points, spin-polarised): 34 s on 4 vCPUs (AMD EPYC).", "r²SCAN single point, 4 runs (20 atoms): from 19 s (108 k-points, light settings) to 46 s (108 k-points, spin-polarised, light settings) on 16 vCPUs (Intel Xeon), summing to 2.2 min.", "r²SCAN relaxation (20 atoms, 108 k-points, 5 steps): 33 s on 16 vCPUs (Intel Xeon).", "r²SCAN single point with band energies (20 atoms, 150 k-points, bands at 222 k-points): 60 s on 16 vCPUs (Intel Xeon).", "r²SCAN single point with density of states (20 atoms, 72 k-points, 576-point k-mesh for the density of states): 37 s on 16 vCPUs (Intel Xeon).", "r²SCAN+SOC single point with density of states (20 atoms, 72 k-points, 576-point k-mesh for the density of states): 2.7 min on 16 vCPUs (Intel Xeon).", "Together these used 1.9 vCPU-hours."]}}